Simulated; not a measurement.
{"formula": "Mg3Ga2Se6", "space_group": "R3", "property": "band gap", "method": {"name": "HSE06, without phonons or spin–orbit coupling, but for the values that name the coupling", "program": "dft", "known_error": "In our tests on 150 semiconductors to which it gave 1 to 4 eV, HSE06 missed the measured gap by 0.3 eV on average, and was up to about 1 eV too narrow in ionic ones."}, "notes": ["HSE06's band edges were sought on its k-mesh, at points where the ground state's bands lie at or near their edges, and where its own levels pointed to a narrower gap. So a place that symmetry doesn't fix is usually taken from those bands, and is only rough.", "Coordinates of k are in the reciprocal axes of the conventional cell."], "structure": {"cell": {"a": 7.1, "c": 19.692}, "sites": [["Mg", "9b", 0.0051, 0.3132, 0], ["Ga", "3a", 0, 0, 0.1685], ["Ga", "3a", 0, 0, 0.5043], ["Se", "3a", 0, 0, 0.2913], ["Se", "3a", 0, 0, 0.628], ["Se", "3a", 0, 0, 0.9449], ["Se", "9b", 0.0167, 0.3346, 0.1316]], "relaxed_in": "r²SCAN+rVV10", "starting_structure": "a calculated one, made by putting other elements into a structure from the Materials Project or the Crystallography Open Database and relaxing it with the learned potential PET-OMat"}, "values": {"band_gap_eV": 2.38, "gap_type": "indirect, but nearly direct", "valence_top_at": "near k = (0.16, 0.06, 0)", "conduction_bottom_at": "Γ", "least_direct_gap_eV": 2.39, "least_direct_gap_at": "Γ", "band_gap_with_spin_orbit_eV": 2.34}, "ground_state": {"method": "r²SCAN+rVV10", "program": "dft", "energy_above_hull_meV_per_atom": 55, "band_gap_eV": 1.83, "magnetic_order": "none"}, "notes_on_the_results": {"notes": ["At their nearest, the two edges' k-points lie 0.20 Å⁻¹ apart.", "The gap with spin–orbit coupling is HSE06's, less the 0.04 eV that the coupling takes from the gap in r²SCAN on this structure."]}, "run_times": {"this_property": ["HSE06 single point with band energies (11 atoms, 50 k-points, bands at 3 k-points): 45 s on 16 vCPUs (AMD EPYC).", "r²SCAN single point, 2 runs (11 atoms): 15 s (50 k-points) and 32 s (162 k-points) on 4 vCPUs (AMD EPYC).", "r²SCAN single point with band energies, 2 runs (11 atoms, 50 k-points): 17 s (bands at 18 k-points) and 24 s (bands at 41 k-points) on 4 vCPUs (AMD EPYC).", "r²SCAN+SOC single point with band energies (11 atoms, 50 k-points, with a search for the band edges over many further k-points): 44 s on 16 vCPUs (AMD EPYC).", "Together these used 30 vCPU-minutes.", "Of these, the runs added for a study of the band edges with spin–orbit coupling (methods run: r²SCAN, r²SCAN+SOC) used 18 vCPU-minutes.", "A calculation may also rest on runs that weren't added for it."]}}